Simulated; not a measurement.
{"formula": "Tl6MgCl8", "space_group": "Fm-3m", "property": "Bader charges", "method": {"name": "r²SCAN+rVV10, with Bader's analysis of the density", "program": "our DFT code", "known_error": "In our tests on over 100 crystals, our DFT code's and VASP's mean charges of an element differed by 0.01 e in the median, and by about 0.3 e at most, in perchlorates, where our DFT code's match a calculation with all the electrons."}, "notes": ["Sites are numbered by element in the order of the structure's list, and are given only where an element's atoms differ by 0.05 e or more.", "A Bader charge is not an oxidation state: in a salt it's usually smaller, and in an alloy it also counts how the atoms share the space.", "Our own script averages the atoms' charges, and gives any maximum of the density on a bond between two like atoms of a non-metal or metalloid to those atoms.", "The values leave out spin–orbit coupling.", "The remaining notes are on the crystal's structure and ground state.", "Without spin–orbit coupling, the gap in r²SCAN+rVV10 of a halide of Tl or Pb is typically about 10% too narrow.", "With spin–orbit coupling a gap in r²SCAN+rVV10 is usually too narrow, so it needn't be nearer the real one than the gap without."], "caution": "The crystal's structure or ground state is in some doubt; see the notes after the results.", "values": {"mean_charges_e": {"Tl": 0.74, "Mg": 1.74, "Cl": -0.77}, "charges_of_unlike_sites_e": {"Cl1": -0.72, "Cl2": -0.79}, "mean_basin_volumes_Å3": {"Tl": 32.1, "Mg": 5.7, "Cl": 31.6}}, "structure": {"cell": {"a": 12.543}, "sites": [["Tl", "24d", 0, 0.25, 0.25], ["Mg", "4a", 0, 0, 0], ["Cl", "8c", 0.25, 0.25, 0.25], ["Cl", "24e", 0.203, 0, 0]], "relaxed_in": "r²SCAN+rVV10", "starting_structure": "a calculated one, made by putting other elements into a structure from the Materials Project or the Crystallography Open Database and relaxing it with the learned potential PET-OMat"}, "ground_state": {"method": "r²SCAN+rVV10", "program": "our DFT code", "energy_above_hull_meV_per_atom": 58, "magnetic_order": "none"}, "notes_on_the_results": {"notes": ["The basins leave out 9% of the cell, where the density is under 0.001 electrons per bohr³.", "The remaining notes are on the crystal's structure and ground state.", "Another structure of this formula, one from Alexandria in space group R-3, lies 30 meV per atom below the crystal."]}, "run_times": {"this_property": ["Our DFT code, r²SCAN+rVV10 single point with Bader charges (15 atoms, 5×5×5 k-mesh): 25 s on 4 vCPUs (AMD EPYC)."]}}